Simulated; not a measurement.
{"formula": "C11H16Cl3N5Pd", "space_group": "P-1", "property": "point defect", "of": {"defect": "Cl vacancy", "site": ["Cl", "2i", 0.3294, 0.4635, 0.284]}, "method": {"name": "DD-RSH-CAM supercell at one k-point, with the atoms held where r²SCAN+rVV10 left them after a search in PBEsol, and corrected for its size", "program": "VASP 6.6.1, with our DFT code for the band gap and the permittivities, and pydefect 0.10.1 for the correction", "known_error": "Seven anion vacancies' levels were 0.2 eV from measured ones on average."}, "notes": ["Charges from +3 to −1 were calculated, in a supercell of 144 atoms whose images lie 11.0 Å apart. There, at one mean-value k-point, away from Γ, VASP relaxed 16 defect structures with PBEsol, and then, with r²SCAN+rVV10, the best at each charge that the defect held. A relaxation stops, often at its first step in the second functional, once it is predicted to gain under 4 meV more in the first or 8 meV in the second, and that gain is counted. One that runs out of steps may have up to 50 meV left. The size correction (after Kumagai and Oba) uses a static permittivity of 3.1 to 4.5 by axis. Of three sites it is on the one that is lowest at a charge of +1, by 0.10 and 0.22 eV in PBEsol. Its other charges were started only there, and on another site its levels may differ.", "VASP then ran DD-RSH-CAM on three of the defect's structures and on the perfect cell, with the atoms held. Those are the states that were stable in r²SCAN or might become so, and the hybrid hasn't tested any other charge. The valence-band top is the perfect cell's highest level, moved by r²SCAN's step from its k-point to the true top, and the gap of 5.8 eV is DD-RSH-CAM's by our DFT code. DD-RSH-CAM's share of exact exchange falls from 100% at short range to 32% at long range, which is the inverse of the crystal's electronic permittivity, and is half way between at 0.4 Å. Where a band edge is made of d levels whose shell isn't full, DD-RSH-CAM's gap can be far too wide: by 1 to 3 eV in the monoxides from MnO to NiO (Liu et al., 2020, J. Phys.: Condens. Matter 32, 015502). In our tests it is 0.7 eV too wide in TiO₂, whose shell is empty, and in LiCoO₂, whose cobalt has no moment, it is 6.5 eV where HSE06 gives 4.2.", "Only the nearest neighbours are listed, so longer bonds may be left out.", "The remaining notes are on the crystal's structure and ground state.", "In a crystal of molecules, the gap in r²SCAN+rVV10 was typically 35 to 45% narrower than by G₀W₀ in our tests."], "caution": "Some of these results are doubtful; see the notes after them.", "structure": {"cell": {"a": 8.2, "b": 8.446, "c": 11.504, "alpha": 79.25, "beta": 67.91, "gamma": 82.27}, "sites": [["Pd", "2i", 0.1022, 0.3167, 0.4334], ["C", "2i", 0.0083, 0.2031, 0.9653], ["C", "2i", 0.0507, 0.2225, 0.0675], ["C", "2i", 0.0933, 0.2885, 0.8464], ["C", "2i", 0.1764, 0.3273, 0.0528], ["C", "2i", 0.2137, 0.5765, 0.6358], ["C", "2i", 0.2132, 0.4005, 0.8312], ["C", "2i", 0.2547, 0.4183, 0.9352], ["C", "2i", 0.2668, 0.7812, 0.444], ["C", "2i", 0.3538, 0.8976, 0.1489], ["C", "2i", 0.378, 0.9776, 0.2492], ["C", "2i", 0.461, 0.9243, 0.8058], ["N", "2i", 0.0506, 0.5617, 0.6541], ["N", "2i", 0.1038, 0.803, 0.4496], ["N", "2i", 0.2973, 0.4944, 0.7135], ["N", "2i", 0.3174, 0.6767, 0.5346], ["N", "2i", 0.4004, 0.8562, 0.3515], ["H", "2i", -0.0138, 0.4863, 0.733], ["H", "2i", 0.088, 0.8803, 0.0228], ["H", "2i", 0.0835, 0.8863, 0.3799], ["H", "2i", 0.0711, 0.2626, 0.765], ["H", "2i", 0.2119, 0.3395, 0.1323], ["H", "2i", 0.2454, 0.8181, 0.1894], ["H", "2i", 0.2618, 0.0589, 0.2904], ["H", "2i", 0.3496, 0.5035, 0.9235], ["H", "2i", 0.3284, 0.9898, 0.0765], ["H", "2i", 0.3421, 1.0026, 0.8446], ["H", "2i", 0.4186, 0.5292, 0.7009], ["H", "2i", 0.4427, 0.6861, 0.5293], ["H", "2i", 0.4471, 0.8668, 0.733], ["H", "2i", 0.4737, 0.8241, 0.1039], ["H", "2i", 0.4732, 0.8301, 0.8817], ["H", "2i", 0.4835, 0.151, 0.6345], ["Cl", "2i", 0.0538, 0.889, 0.7851], ["Cl", "2i", 0.2847, 0.1676, 0.5342], ["Cl", "2i", 0.3294, 0.4635, 0.284]], "relaxed_in": "r²SCAN+rVV10", "starting_structure": "a measured one from the Crystallography Open Database"}, "values": {"host_band_gap_eV": 5.82, "stable_charges": [1, 0, -1], "transition_levels": [{"charges": "+1/0", "above_valence_band_eV": 1.96, "below_conduction_band_eV": 3.85}, {"charges": "0/-1", "above_valence_band_eV": 4.04, "below_conduction_band_eV": 1.78}]}, "ground_state": {"method": "r²SCAN+rVV10", "program": "our DFT code", "energy_above_hull_meV_per_atom": 199, "magnetic_order": "none"}, "notes_on_the_results": {"notes": ["As the Fermi level rises through the gap, the defect's charge goes from +1 to 0, then −1. (+1/0) lies 1.96 eV above the valence-band top and 3.85 eV below the conduction-band bottom. (0/−1) lies 4.04 eV above the valence-band top and 1.78 eV below the conduction-band bottom.", "Counting from the valence-band top, the study from r²SCAN+rVV10's energies, in HSE06's gap of 3.9 eV, has (+1/0) at 1.33 eV; (0/−1) at 2.39 eV. That puts (+1/0) 2.54 eV and (0/−1) 1.48 eV below HSE06's conduction-band bottom.", "At a charge of +1, its nearest H (at first 2.15 Å away) moves about 0.05 Å inwards, and its nearest Pd (at first 2.32 Å away) moves about 0.2 Å outwards. At a charge of 0, with one unpaired electron and 84% of the atoms' spin on one Pd, its nearest H (at first 2.15 Å away) moves by under 0.05 Å on average, and its nearest Pd (at first 2.32 Å away) moves about 0.15 Å inwards. At a charge of −1, one H atom nearby moves 2.5 Å, into the empty site, and then has 1 Pd at 1.56 Å.", "At a charge of −1, DD-RSH-CAM leaves a force of 1.1 eV/Å, net of any in the perfect cell, on an atom, so that state might gain up to some tenths of an eV by relaxing.", "The remaining notes are on the crystal's structure and ground state.", "Its volume ends 7% smaller than in the measured structure from which it began. The calculation leaves out thermal and zero-point expansion."]}, "run_times": {"this_property": ["Our DFT code, r²SCAN DFPT permittivity and Born charges with their ground state (72 atoms, 24 k-points, further k-points of its own for the field's response): 71 s on 16 vCPUs (Intel Xeon).", "Our DFT code, RPA@r²SCAN dielectric matrix at one q-point with its ground state (72 atoms, 1 k-point, 3,018 empty bands, 100 eV screening cutoff): 2.7 min on 16 vCPUs (Intel Xeon).", "Our DFT code, DD-RSH-CAM single point (72 atoms, 12 k-points): 5.2 min on 32 vCPUs (Intel Xeon).", "Our DFT code, DD-RSH-CAM's screened stand-in single point with band energies (72 atoms, 12 k-points, bands at 3 k-points): 6.7 min on 32 vCPUs (Intel Xeon).", "Our DFT code, r²SCAN single point, 2 runs (72 atoms): 17 s (18 k-points) and 48 s (72 k-points) on 16 vCPUs (Intel Xeon).", "Our DFT code, r²SCAN single point with band energies, 4 runs (72 atoms): from 16 s (36 k-points, bands at 4 k-points) to 73 s (18 k-points, bands at 60 k-points) on 16 vCPUs, summing to 3.2 min.", "Our DFT code, HSE06 single point with band energies (72 atoms, 12 k-points, bands at 3 k-points): 5.2 min on 32 vCPUs (Intel Xeon).", "Our DFT code, r²SCAN DFPT Γ-point phonons, permittivity and Born charges with their ground state (72 atoms, 24 k-points, further k-points of its own for the field's response): 7.3 min on 16 vCPUs (Intel Xeon).", "pydefect, finite-size charge corrections, 17 runs: 2 to 4 s each on 4 vCPUs, summing to 39 s.", "Its runs, timed or not, include those on the perfect crystal, and the semilocal search for the defect's structures."]}}